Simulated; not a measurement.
{"formula": "Sr2Ag3In4Al", "space_group": "P-4m2", "property": "electric field gradients and quadrupole couplings", "method": {"name": "r²SCAN", "program": "dft", "known_error": "In our tests on 74 crystals, 83 quadrupole couplings of various elements lay typically 10% from the measured ones, and within 25% four times in five, though small ones can be far off."}, "notes": ["The gradients are for atoms at rest. Vzz is the tensor's principal value of largest size. A coupling is the size of eQVzz/h, for the isotope's tabulated quadrupole moment Q (Stone, IAEA, INDC(NDS)-0833, 2021). A site's number counts its element's sites in the structure's order.", "Spin–orbit coupling is left out, which can move the gradients at and beside In. In our tests it moved some heavy elements' by next to nothing, and Bi's in Bi₂Se₃ by over half."], "structure": {"cell": {"a": 4.585, "c": 11.988}, "sites": [["Sr", "2g", 0, 0.5, 0.2483], ["Ag", "1a", 0, 0, 0], ["Ag", "2g", 0, 0.5, 0.6393], ["In", "1c", 0.5, 0.5, 0.5], ["In", "1d", 0, 0, 0.5], ["In", "2g", 0, 0.5, 0.8672], ["Al", "1b", 0.5, 0.5, 0]], "relaxed_in": "r²SCAN", "starting_structure": "a calculated one from the Alexandria database"}, "values": {"sites": {"Sr": {"Vzz_1e21_V_per_m2": 2.43, "asymmetry": 0.32, "isotope": "87Sr", "quadrupole_coupling_size_MHz": 17.9, "highest_NQR_line_MHz": 2.97}, "Ag1": {"Vzz_1e21_V_per_m2": -0.78, "asymmetry": 0.0}, "Ag2": {"Vzz_1e21_V_per_m2": -2.8, "asymmetry": 0.28}, "In1": {"Vzz_1e21_V_per_m2": -5.93, "asymmetry": 0.0, "isotope": "115In", "quadrupole_coupling_size_MHz": 111, "highest_NQR_line_MHz": 18.4}, "In2": {"Vzz_1e21_V_per_m2": -5.01, "asymmetry": 0.0, "isotope": "115In", "quadrupole_coupling_size_MHz": 93.5, "highest_NQR_line_MHz": 15.6}, "In3": {"Vzz_1e21_V_per_m2": 4.16, "asymmetry": 0.33, "isotope": "115In", "quadrupole_coupling_size_MHz": 77.7, "highest_NQR_line_MHz": 12.8}, "Al": {"Vzz_1e21_V_per_m2": -0.99, "asymmetry": 0.0, "Vzz_axis": "along c", "isotope": "27Al", "quadrupole_coupling_size_MHz": 3.52, "highest_NQR_line_MHz": 1.06}}}, "ground_state": {"method": "r²SCAN", "program": "dft", "energy_above_hull_meV_per_atom": 53, "magnetic_order": "none"}, "notes_on_the_results": {"notes": ["By Löwdin's projections, Al's p orbital along the axis of Vzz holds 0.77 electrons, and the two across it 0.73 each on average. These counts move charge from anions to cations, so they compare only between sites with like neighbours, and to about 0.03 electron. In our tests an imbalance of under 0.2 electron followed the gradient poorly.", "At Sr, Ag1, Ag2, In1, In2 and In3, a coarser mesh of k-points may change the gradient by up to a quarter, or by 0.04 × 10²¹ V/m² where it is small."]}, "run_times": {"this_property": ["r²SCAN single point with electric field gradients, 2 runs (10 atoms): 14 s (768 k-points) and 30 s (1,568 k-points) on 16 vCPUs (AMD EPYC).", "r²SCAN single point (10 atoms, 384 k-points): 41 s on 4 vCPUs (AMD EPYC).", "Together these used 14 vCPU-minutes."]}}